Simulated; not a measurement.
{"formula": "ErAgSi", "space_group": "P-62m", "property": "electron–phonon coupling and superconductivity", "method": {"name": "An attempt at harmonic phonons and their coupling to the electrons by linear response in r²SCAN, without spin–orbit coupling, and then at the isotropic Eliashberg equations, with an assumed μ* of 0.13, the conventional value (arXiv:cond-mat/9604124), which we take at the phonons' root mean square energy", "program": "our DFT code"}, "notes": ["Our DFT code relaxed the crystal again in r²SCAN, where its volume is the same. Linear response gave its harmonic phonons and their coupling to the electrons, on a mesh that stands for a supercell 12 Å wide. The electrons' smearing of 0.4 eV, with which the phonons were calculated, can hide a weak charge-density wave. For the sums over the Fermi surface, the phonons and their coupling were interpolated onto a much denser mesh.", "With an eighth of the points on the mesh for the Fermi surface, λ comes out within 1%. The full mesh's density of states is within 3% of the converged one. The phonons' own mesh wasn't refined. At q = (0, 0, 0.5) and q = (0.5, 0, 0.5) in the reciprocal axes of the cell that is given, where a distortion would double the primitive cell, the phonons are merely interpolated, so an instability there could be missed.", "The 4f moments of Er, which would break the pairs and could remove any transition, are left out.", "The remaining notes are on the crystal's structure and ground state.", "Er is calculated as trivalent, with its 4f electrons held in the core, so their moment and levels are left out. Its PAW file is pslibrary's, regenerated with an added f projector that was set by agreement with VASP."], "caution": "Some of these results are doubtful; see the notes after them.", "structure": {"cell": {"a": 6.975, "c": 4.144}, "sites": [["Er", "3f", 0.4179, 0, 0], ["Ag", "3g", 0.7489, 0, 0.5], ["Si", "1a", 0, 0, 0], ["Si", "2d", "1/3", "2/3", 0.5]], "relaxed_in": "r²SCAN", "starting_structure": "a calculated one from the Materials Project"}, "values": {"electron_phonon_coupling_lambda": null, "superconducting_temperature_without_4f_moments_K": null}, "ground_state": {"method": "r²SCAN", "program": "our DFT code", "energy_above_hull_meV_per_atom": 0, "magnetic_order_without_4f_moments": "none"}, "notes_on_the_results": {"notes": ["No value is given. It is a semimetal or a poor metal, with a plasma energy of 1.4 eV in r²SCAN, whose few carriers depend too much on the functional and the mesh.", "The run's numbers follow all the same. They may be far off.", "Coupling: λ = 0.13, with 0.13 states per eV per atom at r²SCAN's Fermi level. The phonons that couple have a logarithmic mean of 15.3 meV and a root mean square of 21.4 meV, so λ⟨ω²⟩ = 62 meV². That product goes inversely as the mass of the atoms that move, so it weighs light atoms most, and compares the strength of scattering only between crystals of like masses. The highest phonon is 38.8 meV.", "Phonons under 13.4 meV give half of λ. By wavevector, the 10% of the zone that couples most strongly gives half. The three lowest of the 27 branches give 18%. By the atoms that move, Er gives 0.05, Ag gives 0.04 and Si gives 0.05.", "Transition: the isotropic Eliashberg equations give none down to 0.1 K with an assumed repulsion of μ* = 0.13, or even 0.10.", "The coupling makes the electrons 1 + λ = 1.13 times as heavy, and with that their heat capacity over the temperature is γ = 1.05 mJ/(mol K²) per formula unit. The bands alone give a plasma energy of E = 1.4 eV and a Fermi speed of v = 0.34 × 10⁶ m/s, in the mean over directions. With no isotropic transition, no gap, penetration depth or coherence length is given.", "The remaining notes are on the crystal's structure and ground state.", "Learned potentials relaxed some other structures of this formula and put them higher, and DFT didn't calculate them, so one may still be lower."], "on_the_method": {"known_error": "In our tests on 39 superconductors it gave 0.3 to 5.5 times the measured transition temperature, and typically 1.3 times, on 20 its λ was typically 1.5 times the value inferred from experiment, and a few metals that hardly superconduct, or don't, got transitions of up to 12 K, but no crystal in those tests has 4f moments. Those runs had passed the checks that this one failed."}}, "run_times": {"this_property": ["Our DFT code, r²SCAN single point, 2 runs (9 atoms): 9 s (96 k-points) and 11 s (588 k-points) on 4 vCPUs.", "Our DFT code, r²SCAN relaxation (9 atoms, 243 k-points, 4 steps): 12 s on 4 vCPUs (AMD EPYC).", "Our DFT code, r²SCAN DFPT electron–phonon coupling with its ground state, Boltzmann resistivity and Eliashberg equations (9 atoms, 324 k-points, 12-point q-mesh, 6,144-point fine k- and q-mesh): 18 min on 60 vCPUs (AMD EPYC).", "Together these used 18 vCPU-hours."]}}